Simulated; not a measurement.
{"material": "amorphous Sm₀.₉Ti₀.₁O₁.₃₃N₀.₁₅ on 4H-SiC", "family": "amorphous insulators on GaN and silicon carbide", "design": {"channel": "4H-SiC", "host": "Sm", "guest": "Ti", "share": 0.1, "nitrogen": 0.1}, "what": "band alignment of amorphous Sm₀.₉Ti₀.₁O₁.₃₃N₀.₁₅ on 4H-SiC(0001)", "method": "The line-up is the mean of 10 stacks in r²SCAN, and the insulator's edges are the median of 6 vibrating cells in dielectric-dependent PBE0. All were quenched with the learned potential PET-MAD. The channel's edges are HSE06's, with spin–orbit coupling. The code is our DFT code, but for the channel's lattice and spin–orbit shift and the permittivity, which are VASP's. The interfaces are abrupt, with no interlayer. A stack has a gap if r²SCAN gives it over 0.3 eV at its one k-point. The others are averaged in, and the barriers are unsound if they are the majority. The optical permittivity is from r²SCAN in VASP.", "check_against_measurements": {"summary": "Barriers for holes were compared with 18 photoemission values from three groups, mostly of simple oxides on GaN. A change of insulator within one group's values was 0.63 eV off, against 1.03 eV for predicting no change, but among the metal oxides alone it was hardly better than predicting no change. Barriers for electrons failed the same check (1.6 eV off, no better than no change), and oxynitrides, the interface's own dipole and the other properties are unchecked.", "properties": {"barrier for holes": {"bar": "missed, with an error in a change of 0.63 eV, where 0.5 was allowed and predicting no change gives 1.03", "least_change_taken_as_resolved": "0.65 eV"}}, "failed": {"barrier for electrons": "an error in a change of 1.63 eV, against a bar of 0.50 and 1.60 for predicting no change"}}, "known_limit": "Against 12 measured cases on GaN and SiC, ten of this method's conduction edges were within about 0.8 eV, as often high as low. MgO's was about 3 eV too low, and that of an oxide of Al and Ti 1.5 eV too high. So a change in the barrier for electrons between insulators was no better than predicting none. Where our DFT code holds a lanthanide's 4f shell in the core, it uses pslibrary's PAW files with an added f projector. That projector was set by agreement with VASP, so a repeat in VASP isn't wholly independent.", "caveats": ["The learned potential treated Sm as Y. DFT has Sm with its 4f shell in the core, so the edges leave out any 4f levels.", "By our own rule, a cell is partly crystallised if its cations' strongest Bragg peak is over half a perfect crystal's. Glassy ones have 0.15 to 0.4 of it, and some lie between.", "The hybrid's gaps of these glasses can miss those of real films by about 2 eV either way. Silica's is 9.9 eV against a measured 8.9 (Afanas'ev and Stesmans, 2000), and MgO's barriers on GaN are 2.3 eV for holes and 0.1 for electrons, against a measured 1.2 and 2.8 (Supardan and colleagues, 2019)."], "caution": "Some of these results are doubtful; see the notes after them.", "percent_of_stacks_with_a_gap": 100.0, "channel_gap_ev": 3.137, "values": {"electron_barrier_ev": -0.3, "hole_barrier_ev": 1.15, "insulator_gap_ev": 3.987, "density_g_cm3": 6.717, "optical_permittivity": 4.251}, "standard_errors_of_sampling": {"electron_barrier_ev": 0.16, "hole_barrier_ev": 0.118, "insulator_gap_ev": 0.147, "density_g_cm3": 0.031, "optical_permittivity": 0.014}, "partly_crystallised_but_counted_with_the_rest": {"stacks": "5 of 10", "cells_of_the_glass": "2 of 6"}, "definitions": "The barrier for holes is the channel's valence edge less the insulator's, and that for electrons is the insulator's conduction edge less the channel's. By our own rule, the glass's valence edge passes over one filled level for every 20 anions, which in oxides usually puts it 0.2 to 0.7 eV under the highest, and with nitrogen can put it further. Its conduction edge passes over up to as many empty levels that are spread over fewer than ten atoms.", "notes_on_the_results": {"caveats": ["Half or more of this design's stacks partly crystallised, so its mean barriers aren't those of a wholly amorphous insulator."]}, "run_times": ["r²SCAN and HSE06 on the channel's crystal in our DFT code (8 atoms): 8 s on 16 vCPUs (Intel Xeon).", "melt, quench and vibrations of the glass with PET-MAD, 6 runs (99 atoms): 1,243 to 2,421 s each on 4 vCPUs (AMD EPYC, Intel Xeon).", "r²SCAN relaxation of the glass in our DFT code, 6 runs (99 atoms): 247 to 1,039 s each on 16 vCPUs (AMD EPYC, Intel Xeon).", "levels of the glass in our DFT code, once with HSE06 and twice with dielectric-dependent PBE0, 6 runs (99 atoms): 395 to 1,073 s each on 16 vCPUs (Intel Xeon).", "melt and quench of the insulator on the channel with PET-MAD, 10 runs (271 atoms): 730 to 1,606 s each on 16 vCPUs (AMD EPYC, Intel Xeon).", "r²SCAN relaxation of the stack in our DFT code, 10 runs (367 atoms): 254 to 468 s each on 16 vCPUs (AMD EPYC, Intel Xeon)."]}